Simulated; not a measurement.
{"step": "(CH3)3CNH2* + O* → CH3C(CH2)(CH3)NH2* + OH*", "covered_by": "O*, 12 in the cell, or 10.7 a nm²", "face": "Mo(110)", "about": "Part of a network of reactions for the thermal atomic layer deposition of Mo on itself. The slab was cut from the crystal at rev-vdW-DF2's lattice (a = 3.149 Å), and is 6.7 Å thick, with its lowest 50% of atoms held. In rev-vdW-DF2's tests of this slab with Cl, CO and an adatom, a finer k-mesh than the energies' moved an energy of adsorption by up to 0.03 eV (1.5%), a wider cell (where the site was the same) by 0.02 eV (0.8%), and more held layers by 0.02 eV (0.9%), where the percentages are of those energies' mean size. ", "method": "Plane-wave PAW DFT in our DFT code. rev-vdW-DF2 made the structures and vibrations, from starts that learned potentials proposed, and r²SCAN+rVV10, optB88-vdW and RPBE are single points on those structures. optB88-vdW is close kin to rev-vdW-DF2, so their agreement shows little. RPBE has no dispersion, so it binds large fragments too weakly, to the slab and to each other. A star marks what is adsorbed. Energies are electronic, with no zero-point energy unless they say so. PET-MAD ran with D3 dispersion. The slab is Mo64, with its lowest 32 atoms held, in a cell of 1.12 nm² by 25 Å, with a dipole correction. Its k-mesh is 2×2 shifted for structures and 3×3 for energies, which are extrapolated from a Gaussian smearing of 0.2 eV. Each energy had a search for lower electronic states. rev-vdW-DF2's also tested for a magnet, and the other methods have spin only where it found one. In a bond or a structure the slab's atoms are marked (s) and the layer's (l), and z is from the slab's highest atom under the layer alone. Atoms count as bonded within 1.22 times the sum of their covalent radii plus 0.1 Å, and hollows of different stacking aren't told apart. Wavenumbers are with the slab held still, so by the reduced mass the stretch of a bond to one of its atoms is too low, by up to about half where that atom is much the lighter. The layer is held still too, so the stretch of a heavy atom's bond to one of its light atoms can be several times too low. The layer's copies are spectators, and whatever the equation names is added to them. Every structure has that same count, which stay whole on the slab but are arranged anew, and its energy is taken against the layer alone, as its own search arranged it, which needn't be the lowest way. What is added can squeeze the spectators into the rest of a small cell, which can cost more than on a wide face at this coverage. Only a metal atom that is added, bare or in a complex, may bond to spectators, and not if one of its ligands is their like. Any other bond to one counts as another species, and so as another step. Whether such a layer would form, or last at a process's temperature, isn't tested here. Each reactant and product is at its lowest found, in a cell of its own with the whole layer.", "the_layer_alone_in_rev-vdW-DF2": {"copies_by_their_bonds": {"O to 3 Mo": 11, "O to 4 Mo": 1}}, "search": "The learned potential PET-MAD began 18 scans and 40 guesses with the bonds half made, tried tops in 112 further arrangements of the spectators, and refined the lowest. DFT tried 3 of its lowest paths, and a lower one may exist. Moves between sites, of the spectators too, are taken to be faster than the step.", "known_errors": ["Against 15 barriers of small molecules on Ru, Rh, Ir and NiAl, derived from measurements (three are those of functionals that match molecular beams, one of them RPBE), the mean absolute error was 0.41 eV (46% of the mean size) in rev-vdW-DF2, 0.50 (55%) in r²SCAN+rVV10, 0.35 (39%) in optB88-vdW and 0.16 (18%) in RPBE. On average rev-vdW-DF2 put the 7 from the gas 0.56 eV (77%) too low, the 5 splittings on the surface 0.29 eV (31%) too low and the 3 recombinations 0.28 eV (22%) too high. In rev-vdW-DF2, 29 differences between them of over 0.2 eV (0.87 on average) were 58% off, and 86% had the right sign. So rev-vdW-DF2 missed our pass mark (0.2 eV and 25%, with differences under 50% off and 85% right in sign). RPBE met it. Trends between faces are barely tested. No measured case had a halogen, a precursor or a large ligand, or was on Mo or a silicide.", "That check is of clean faces. Among spectators only two values were checked, water's binding among O on Ru and CO's barrier to burning among O on Rh (with 0.44 of a layer, against the measured 0.5), and the mean absolute error was 0.18 eV (20% of the mean size) in rev-vdW-DF2, 0.33 (37%) in r²SCAN+rVV10, 0.18 (21%) in optB88-vdW and 0.27 (30%) in RPBE. These are too few for a pass.", "A lower arrangement may exist. A fragment that is no step's reactant has seldom had such a start.", "Of 161 random states and tops on covered faces, a search twice as long from another seed found one lower by over 0.1 eV for 29 (18%), by 1.12 eV at most, and only a higher one for 25. It found one for 1 of the 2 that had none.", "In 14 random cases with no spin in the narrower cells, VASP's r²SCAN+rVV10 gave the saddles' heights over their two ends within 0.008 eV of this program's on average (1.0% of their mean size), and 0.04 eV at worst."], "outcome": "The top is a saddle that was converged on DFT's forces, with a negative curvature along its mode. DFT relaxations from its two sides gave the structures before and after it. Those could stop at 0.05 eV/Å, so either may be a shelf and no true minimum.", "top_above_the_reactants_eV": {"covered": {"rev-vdW-DF2": 1.55, "r²SCAN+rVV10": 1.52, "optB88-vdW": 1.64, "RPBE": 1.85, "range": "0.33 eV, 20% of their mean size (0.12 eV without RPBE)"}, "clean": {"rev-vdW-DF2": 1.45, "r²SCAN+rVV10": 1.45, "optB88-vdW": 1.56, "RPBE": 1.75}}, "rise_of_the_top_from_the_clean_face_eV": {"r²SCAN+rVV10": 0.49, "optB88-vdW": 0.46, "RPBE": 0.73, "signs": "agree"}, "rates": {"about": "By transition-state theory, at kT/h over the highest in free energy of the top and the two sides, with no tunnelling, diffusion or count of equivalent paths. Where two fragments meet, a constant is per site, and is to be multiplied by both coverages. The adsorbate's atoms vibrate harmonically on a rigid slab, with imaginary modes and those under 50 cm⁻¹ raised to that, which understates the entropy of what is loosely bound. They leave out the layer's own vibrations and the entropy of its arrangements. The products apart have no energy here, so no rise to them is counted.", "°C": [200, 300, 400], "forward": {"rev-vdW-DF2_zero_point_change_to_the_top_eV": -0.16, "rev-vdW-DF2_prefactor_over_the_top_at_300_°C_per_s": "1.1e+12", "log10_rate_constant_per_s": {"rev-vdW-DF2": [-2.9, -0.2, 1.6], "r²SCAN+rVV10": [-2.5, 0.1, 1.9], "optB88-vdW": [-3.8, -1.0, 0.9], "RPBE": [-6.0, -2.8, -0.6], "range": [3.5, 2.9, 2.5], "range_without_RPBE": [1.3, 1.1, 1.0]}}}, "in_rev-vdW-DF2": {"apart": {"(CH3)3CNH2*": "N to 1 Mo", "O*": "O to 3 Mo", "OH*": "O to 3 Mo"}, "along_the_path": {"before": {"eV_against_the_top_on_the_structures_mesh": -1.41, "parting_C1–H2_Å": 1.1, "forming_H2–O17_Å": 2.63, "bonded": "N to 1 Mo; O to 3 Mo"}, "top": {"eV_against_the_top_on_the_structures_mesh": 0.0, "parting_C1–H2_Å": 1.48, "forming_H2–O17_Å": 1.19, "bonded": "C to 1 Mo; H to 1 Mo; N to 1 Mo; O to 3 Mo"}, "after": {"eV_against_the_top_on_the_structures_mesh": -0.82, "parting_C1–H2_Å": 3.32, "forming_H2–O17_Å": 0.98, "bonded": "C to 2 Mo; N to 1 Mo; O to 3 Mo"}}, "at_the_top": {"bonds_to_the_slab_Å": {"C1–Mo(s)": [2.46], "H2–Mo(s)": [2.02], "N14–Mo(s)": [2.31], "O17–Mo(s)": [2.04, 2.13, 2.18]}, "own_bonds_Å": {"C1–C5": 1.54, "C5–C6": 1.54, "C5–C10": 1.52, "C5–N14": 1.52, "H2–O17": 1.19}, "bader_charge_e": -0.78, "bader_charges_e": {"C1": -0.4, "C5": 0.31, "C6": 0.01, "C10": 0.02, "N14": -1.02, "O17": -1.07}, "work_function_eV": {"the_layer_alone": 5.94, "with_it": 4.89}, "wavenumbers_cm-1": "1226i 71 85 132 163 186 216 241 292 339 371 376 391 413 476 529 585 591 667 741 872 900 934 971 1006 1046 1091 1107 1162 1188 1224 1307 1324 1358 1381 1421 1430 1447 1453 1567 1598 2829 2935 2951 2960 3003 3013 3020 3048 3264 3325", "to_the_nearest_spectators_Å": ["H15–O(l) 2.18", "H3–O(l) 2.35", "H11–O(l) 2.58"], "structure_Å": "C1 0.00 0.00 2.27; H2 -0.17 1.40 1.82; H3 0.88 -0.62 2.05; H4 0.44 0.70 3.02; C5 -1.04 -0.83 3.04; C6 -0.36 -1.47 4.26; H7 0.01 -0.69 4.94; H8 0.50 -2.08 3.95; H9 -1.06 -2.10 4.82; C10 -2.24 0.01 3.49; H11 -2.78 0.45 2.65; H12 -1.89 0.82 4.14; H13 -2.95 -0.61 4.07; N14 -1.55 -1.98 2.18; H15 -2.37 -2.39 2.64; H16 -0.83 -2.72 2.22; O17 -0.22 2.43 1.22; Mo(s) -0.61 0.68 -0.02; Mo(s) -2.42 -1.83 0.05; Mo(s) -1.53 3.31 -0.07; Mo(s) 1.20 3.33 -0.09; O(l) -3.86 -2.84 1.11; O(l) 1.41 -2.68 1.05; O(l) -4.68 -0.25 1.06"}}, "run_times": ["a search for a fragment's layers with the learned potential PET-MAD (89 atoms): 1,288 s on 16 vCPUs (AMD EPYC).", "anneals by molecular dynamics, and relaxations with a learned potential, and not DFT (76 atoms): 125 s on one shared H100.", "relaxations with a learned potential, and not DFT (76 atoms): 2 s on one shared H100.", "rev-vdW-DF2 relaxation of a slab in our DFT code, 5 runs (76 atoms): 40 to 292 s each on 16 vCPUs (AMD EPYC, Intel Xeon).", "rev-vdW-DF2 single point on a slab in our DFT code, with a search for lower electronic states, 4 runs (76 to 93 atoms): 20 to 372 s each on 16 vCPUs (AMD EPYC).", "a search for a fragment's poses with the learned potential PET-MAD (80 atoms): 191 s on 16 vCPUs (AMD EPYC).", "a search for a step's saddles with the learned potential PET-MAD, 2 runs (81 to 93 atoms): 617 to 1,832 s each on 16 vCPUs (AMD EPYC).", "a search for a fragment's poses among spectators with the learned potential PET-MAD (92 atoms): 357 s on 16 vCPUs (AMD EPYC).", "rev-vdW-DF2 search for a saddle and its ends in our DFT code, with the learned potential PET-MAD choosing the steps (93 atoms): 1,867 s on 16 vCPUs (Intel Xeon).", "r²SCAN+rVV10 single point on a slab in our DFT code, with a search for lower electronic states, 2 runs (76 to 93 atoms): 150 to 523 s each on 16 vCPUs (AMD EPYC, Intel Xeon).", "optB88-vdW single point on a slab in our DFT code, with a search for lower electronic states, 2 runs (76 to 93 atoms): 68 to 70 s each on 16 vCPUs (AMD EPYC).", "RPBE single point on a slab in our DFT code, with a search for lower electronic states, 2 runs (76 to 93 atoms): 35 to 79 s each on 16 vCPUs (AMD EPYC, Intel Xeon).", "rev-vdW-DF2 force constants of an adsorbate by finite differences in our DFT code, 3 runs (93 atoms): 508 to 1,995 s each on 16 vCPUs (AMD EPYC, Intel Xeon)."]}